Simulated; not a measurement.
{"formula": "AgCr2O6", "space_group": "P-1", "property": "band gap and magnetic moments under pressure", "method": {"name": "r²SCAN+U (U = 1 eV on Cr), from cells of slightly less and more volume with the shape and atoms relaxed, at 0 K", "program": "dft", "known_error": "In our tests of r²SCAN on nine mostly stiff crystals without moments, the gap's dE/d ln V was on average 1.0 eV from the measured one and its dE/dP 7 meV per GPa, though a soft crystal's error per GPa can be many times that, and those tests say nothing of a magnet's slopes."}, "notes": ["The remaining notes are on the crystal's structure and ground state.", "r²SCAN+U can choose the wrong magnetic order, or give one to a crystal that really has none."], "caution": "Some of these results are doubtful; see the notes after them.", "values": {"gap_slope_with_pressure_meV_per_GPa": null, "gap_slope_with_log_volume_eV": null, "least_direct_gap_slope_with_log_volume_eV": null, "log_moment_slope_with_log_volume": -0.18, "hydrostatic_bulk_modulus_GPa": 22.3}, "structure": {"cell": {"a": 5.581, "b": 7.108, "c": 7.19, "alpha": 83.53, "beta": 76.65, "gamma": 76.24}, "sites": [["Ag", "2i", 0.2455, 0.0983, 0.4012], ["Cr", "2i", 0.2296, 0.1944, 0.8879], ["Cr", "2i", 0.2743, 0.6129, 0.2838], ["O", "2i", 0.0456, 0.628, 0.1578], ["O", "2i", 0.1739, 0.7743, 0.4407], ["O", "2i", 0.18, 0.0949, 0.1018], ["O", "2i", 0.325, 0.4013, 0.39], ["O", "2i", 0.3297, 0.0523, 0.7113], ["O", "2i", 0.4549, 0.3458, 0.8636]], "relaxed_in": "r²SCAN+U (U = 1 eV on Cr)", "starting_structure": "a calculated one from the Alexandria database"}, "ground_state": {"method": "r²SCAN+U", "program": "dft", "energy_above_hull_meV_per_atom": 77, "band_gap_eV": 0.59, "magnetic_order": "ferromagnetic", "kind_of_order_is_decided_in_this_method": false}, "notes_on_the_results": {"notes": ["With 2% less and more volume (steps of 0.02 in ln V), and the shape and atoms relaxed, in the same magnetic order, the pressure changes by +0.45 and −0.44 GPa, which is a bulk modulus of 22.3 GPa. Each 1% of volume changes a by 0.12%, b by 0.39% and c by 0.39%, and the angles too.", "The r²SCAN+U gap changes by −41 meV when squeezed and by +52 meV when stretched. Those make no single slope. The squeezed side alone gives a dE/d ln V of 2.04 eV and the stretched side 2.60, and neither counts as a result.", "The least direct gap changes by −10 meV when squeezed and by +20 meV when stretched. Those make no single slope. The squeezed side alone gives a dE/d ln V of 0.51 eV and the stretched side 1.01, and neither counts as a result.", "The integral of the spin density's size, which is 0.17 μB per atom, changes by +0.33% when squeezed and by −0.39% when stretched, so d ln m/d ln V is −0.18. The net moment doesn't change.", "The remaining notes are on the crystal's structure and ground state.", "The magnetic order is undecided, since the lowest states are too close to rank with confidence.", "The gap depends on the order: in r²SCAN+U and on the same k-points, another state, with opposed spins and no net moment, has a gap that is 0.11 eV wider.", "In our tests on oxides of tetravalent or pentavalent Cr, so narrow a gap in r²SCAN with a U was typically a quarter of HSE06's. So it may be several times too narrow, though the only one that we could set against measurement was too wide."]}, "run_times": {"this_property": ["r²SCAN+U relaxation in a fixed cell, 11 runs (18 atoms, 168 k-points, spin-polarised): from 46 s (2 steps) to 3.6 min (10 steps) on 16 vCPUs (AMD EPYC), summing to 23 min.", "r²SCAN+U single point with band energies, 3 runs (18 atoms, 168 k-points, bands at 69 k-points, spin-polarised): 32 to 35 s each on 16 vCPUs (AMD EPYC), summing to 1.7 min.", "Together these used 6.6 vCPU-hours."]}}